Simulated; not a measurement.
{"formula": "Sc3Co2Ru", "space_group": "P4/mmm", "property": "orbital make-up of the electronic states", "method": {"name": "r²SCAN, with Löwdin's projections of the states", "program": "our DFT code", "known_error": "In our tests on 61 crystals, our DFT code and VASP agreed within 0.05 eV on a centre and 1 point on a share nine times in ten, but another choice of orbitals often changes a share by 10 to 60% of itself, and typically moves a centre by 0.1 eV, or by 0.3 for an early metal's d and 0.7 for a metal's p."}, "notes": ["Our DFT code projects the states on free atoms' orbitals, made orthogonal by Löwdin's method, and our own script averages over energy, so counts and shares are approximate.", "A shell's centre is the mean energy of the middle 80% of its filled states, over all its element's atoms, and its marks are the means around their 10% and 90% points. Its count includes its share of the bonds, so a formally empty shell has one too.", "Energies are from the Fermi level, and states are counted down to −12 eV, or −17 for Sc 3d. A shell may have gaps between its marks, so its centre is a mean and needn't be a level. Weight in a distant band can pull a mark far out, and the centre too.", "Densities of states are of both spins, and are converged to about 5%, except beside narrow peaks and in dips. Those at the Fermi level are averaged over about 0.1 eV, so beside a steep edge they take in its tail.", "The rest of the states lies in shells that aren't named, such as most elements' outer s, or in no orbital, as between the atoms. Most metals' empty p shells aren't projected on, so their neighbours' counts and shares take in part of that weight.", "The d shell of Sc is wide enough to take in part of the neighbours' states, so its weight in the filled states and at the Fermi level can be too high.", "The remaining notes are on the crystal's structure and ground state.", "r²SCAN puts the magnetic metals Cr, Fe and Co too low in energy beside many of their compounds, so one that has been made can seem unstable, most of all where that element is among its competing phases.", "r²SCAN can give a metal moments that are too large, or that the real one lacks, and can choose the wrong order."], "values": {"filled_shells": {"Sc 3d": {"electrons_per_atom": 1.9, "centre_eV": -1.71, "lower_mark_eV": -3.2, "upper_mark_eV": -0.5}, "Co 3d": {"electrons_per_atom": 7.9, "centre_eV": -1.58, "lower_mark_eV": -2.7, "upper_mark_eV": -0.7}, "Ru 4d": {"electrons_per_atom": 7.6, "centre_eV": -1.78, "lower_mark_eV": -3.1, "upper_mark_eV": -0.7}}, "states_at_the_fermi_level_per_eV_per_atom": 0.42, "mean_states_per_eV_per_atom_in_ranges_from_the_fermi_level": {"−1.5 to 0 eV": 1.64, "−0.3 to 0 eV": 0.46, "0 to 0.3 eV": 0.36, "0 to 1.5 eV": 0.4}, "shares_at_the_fermi_level_percent": {"Sc 3d": 42, "Co 3d": 19, "Ru 4d": 10, "the rest": 29}, "states_at_the_fermi_level_per_eV_per_atom_of_its_element": {"Sc 3d": 0.36, "Co 3d": 0.24, "Ru 4d": 0.24}}, "structure": {"cell": {"a": 3.182, "c": 9.357}, "sites": [["Sc", "1a", 0, 0, 0], ["Sc", "2g", 0, 0, 0.3315], ["Co", "2h", 0.5, 0.5, 0.1625], ["Ru", "1d", 0.5, 0.5, 0.5]], "relaxed_in": "r²SCAN", "starting_structure": "a calculated one from the Alexandria database"}, "ground_state": {"method": "r²SCAN", "program": "our DFT code", "energy_above_hull_meV_per_atom": 9, "magnetic_order": "antiferromagnetic"}, "notes_on_the_results": {"notes": ["Within 1.5 eV of the Fermi level the density of states, per eV and atom and averaged over about 0.1 eV, is highest (2.49) at −0.85 eV. It stays above half of that from −2.88 to −0.48 eV, which reaches beyond those 1.5 eV. Within 1.5 eV of the Fermi level it is lowest (0.24) at +0.30 eV."]}, "run_times": {"this_property": ["Our DFT code, r²SCAN single point with density of states (12 atoms, 363 k-points, 1,764-point k-mesh for the density of states, spin-polarised): 37 s on 16 vCPUs (AMD EPYC)."]}}